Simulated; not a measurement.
{"formula": "Sm2Si2O7", "space_group": "P-1", "property": "electric field gradients and quadrupole couplings", "method": {"name": "r²SCAN", "program": "our DFT code", "known_error": "In our tests on 74 crystals, 83 quadrupole couplings of various elements lay typically 10% from the measured ones, and within 25% four times in five, though small ones can be far off."}, "notes": ["The gradients are for atoms at rest. Vzz is the tensor's principal value of largest size. A coupling is the size of eQVzz/h, for the isotope's tabulated quadrupole moment Q (Stone, IAEA, INDC(NDS)-0833, 2021). A site's number counts its element's sites in the structure's order.", "Any hyperfine field from the 4f moments of Sm is left out.", "The remaining notes are on the crystal's structure and ground state.", "Sm is calculated as trivalent, with its 4f electrons held in the core, so their moment and levels are left out. Its PAW file is pslibrary's, regenerated with an added f projector that was set by agreement with VASP.", "Sm's empty 4f level may really lie below the conduction band, and narrow the gap.", "The gap in r²SCAN is usually too narrow, unless a real 4f level lies inside it."], "caution": "Some of these results are doubtful; see the notes after them.", "values": {"sites": {"Sm1": {"Vzz_1e21_V_per_m2": null}, "Sm2": {"Vzz_1e21_V_per_m2": null}, "Sm3": {"Vzz_1e21_V_per_m2": null}, "Sm4": {"Vzz_1e21_V_per_m2": null}, "Si1": {"Vzz_1e21_V_per_m2": -1.88, "asymmetry": 0.77}, "Si2": {"Vzz_1e21_V_per_m2": -0.85, "asymmetry": 0.19}, "Si3": {"Vzz_1e21_V_per_m2": -1.52, "asymmetry": 0.03}, "Si4": {"Vzz_1e21_V_per_m2": 1.96, "asymmetry": 0.85}, "O1": {"Vzz_1e21_V_per_m2": 3.09, "asymmetry": 0.17, "Vzz_axis": "towards a neighbouring Si", "isotope": "17O", "quadrupole_coupling_size_MHz": 1.91, "highest_NQR_line_MHz": 0.571}, "O2": {"Vzz_1e21_V_per_m2": 3.37, "asymmetry": 0.6, "Vzz_axis": "at 13° to its shortest bond (to Si)", "isotope": "17O", "quadrupole_coupling_size_MHz": 2.09, "highest_NQR_line_MHz": 0.589}, "O3": {"Vzz_1e21_V_per_m2": 3.79, "asymmetry": 0.07, "Vzz_axis": "towards a neighbouring Si", "isotope": "17O", "quadrupole_coupling_size_MHz": 2.34, "highest_NQR_line_MHz": 0.703}, "O4": {"Vzz_1e21_V_per_m2": 4.15, "asymmetry": 0.12, "Vzz_axis": "towards a neighbouring Si", "isotope": "17O", "quadrupole_coupling_size_MHz": 2.57, "highest_NQR_line_MHz": 0.767}, "O5": {"Vzz_1e21_V_per_m2": 3.93, "asymmetry": 0.29, "Vzz_axis": "towards a neighbouring Si", "isotope": "17O", "quadrupole_coupling_size_MHz": 2.43, "highest_NQR_line_MHz": 0.717}, "O6": {"Vzz_1e21_V_per_m2": 3.94, "asymmetry": 0.45, "Vzz_axis": "towards a neighbouring Si", "isotope": "17O", "quadrupole_coupling_size_MHz": 2.44, "highest_NQR_line_MHz": 0.706}, "O7": {"Vzz_1e21_V_per_m2": 7.95, "asymmetry": 0.38, "Vzz_axis": "at 25° to its shortest bond (to Si)", "isotope": "17O", "quadrupole_coupling_size_MHz": 4.92, "highest_NQR_line_MHz": 1.44}, "O8": {"Vzz_1e21_V_per_m2": 7.75, "asymmetry": 0.33, "Vzz_axis": "at 21° to its shortest bond (to Si)", "isotope": "17O", "quadrupole_coupling_size_MHz": 4.8, "highest_NQR_line_MHz": 1.41}, "O9": {"Vzz_1e21_V_per_m2": 3.65, "asymmetry": 0.12, "Vzz_axis": "towards a neighbouring Si", "isotope": "17O", "quadrupole_coupling_size_MHz": 2.26, "highest_NQR_line_MHz": 0.676}, "O10": {"Vzz_1e21_V_per_m2": 4.2, "asymmetry": 0.41, "Vzz_axis": "towards a neighbouring Si", "isotope": "17O", "quadrupole_coupling_size_MHz": 2.6, "highest_NQR_line_MHz": 0.755}, "O11": {"Vzz_1e21_V_per_m2": 4.03, "asymmetry": 0.48, "Vzz_axis": "towards a neighbouring Si", "isotope": "17O", "quadrupole_coupling_size_MHz": 2.5, "highest_NQR_line_MHz": 0.72}, "O12": {"Vzz_1e21_V_per_m2": 3.65, "asymmetry": 0.25, "Vzz_axis": "towards a neighbouring Si", "isotope": "17O", "quadrupole_coupling_size_MHz": 2.26, "highest_NQR_line_MHz": 0.669}, "O13": {"Vzz_1e21_V_per_m2": 3.56, "asymmetry": 0.35, "Vzz_axis": "at 13° to its shortest bond (to Si)", "isotope": "17O", "quadrupole_coupling_size_MHz": 2.2, "highest_NQR_line_MHz": 0.646}, "O14": {"Vzz_1e21_V_per_m2": 3.07, "asymmetry": 0.21, "Vzz_axis": "towards a neighbouring Si", "isotope": "17O", "quadrupole_coupling_size_MHz": 1.9, "highest_NQR_line_MHz": 0.565}}}, "structure": {"cell": {"a": 5.401, "b": 8.553, "c": 12.894, "alpha": 90.55, "beta": 91.38, "gamma": 92.45}, "sites": [["Sm", "2i", 0.2292, 0.3234, 0.268], ["Sm", "2i", 0.2366, 0.7963, 0.2362], ["Sm", "2i", 0.246, 0.9026, 0.9076], ["Sm", "2i", 0.2594, 0.3958, 0.5865], ["Si", "2i", 0.2098, 0.2554, 0.9808], ["Si", "2i", 0.2167, 0.0052, 0.6787], ["Si", "2i", 0.2895, 0.5027, 0.8201], ["Si", "2i", 0.2923, 0.7464, 0.5268], ["O", "2i", 0.0066, 0.088, 0.263], ["O", "2i", 0.0079, 0.8546, 0.0811], ["O", "2i", 0.0354, 0.6489, 0.5525], ["O", "2i", 0.0384, 0.4705, 0.7469], ["O", "2i", 0.1122, 0.2672, 0.0974], ["O", "2i", 0.1114, 0.1761, 0.6593], ["O", "2i", 0.2422, 0.4305, 0.9338], ["O", "2i", 0.2918, 0.9238, 0.5704], ["O", "2i", 0.365, 0.7407, 0.4066], ["O", "2i", 0.3814, 0.6848, 0.8206], ["O", "2i", 0.4536, 0.0121, 0.7595], ["O", "2i", 0.4565, 0.1562, 0.9687], ["O", "2i", 0.4881, 0.3577, 0.4192], ["O", "2i", 0.4893, 0.5826, 0.2392]], "relaxed_in": "r²SCAN", "starting_structure": "a calculated one from the Materials Project"}, "ground_state": {"method": "r²SCAN", "program": "our DFT code", "energy_above_hull_meV_per_atom": 0, "magnetic_order_without_4f_moments": "none"}, "notes_on_the_results": {"notes": ["In 10²¹ V/m², Vzz comes out as −14.5 (asymmetry 0.44) at Sm1, −13.6 (asymmetry 0.93) at Sm2, −8.3 (asymmetry 0.90) at Sm3 and −9.12 (asymmetry 0.94) at Sm4. That isn't given as a value, since the 4f electrons are frozen as a round shell, which leaves out their own gradient.", "By Löwdin's projections, O10's p orbital along the axis of Vzz holds 1.64 electrons, and the two across it 1.74 each on average; O7's p orbital along the axis of Vzz holds 1.59 electrons, and the two across it 1.80 each on average; O8's p orbital along the axis of Vzz holds 1.59 electrons, and the two across it 1.80 each on average. These counts move charge from anions to cations, so they compare only between sites with like neighbours, and to about 0.03 electron. In our tests such counts followed large changes of a gradient, but not always those of about 10%.", "Where the asymmetry is near 1, Vzz's sign and axis say little."]}, "run_times": {"this_property": ["Our DFT code, r²SCAN single point with electric field gradients (44 atoms, 60 k-points): 23 s on 16 vCPUs (AMD EPYC).", "Our DFT code, r²SCAN single point (44 atoms, 60 k-points): 48 s on 16 vCPUs (AMD EPYC).", "Together these used 19 vCPU-minutes."]}}